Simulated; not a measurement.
{"formula": "HfTi3C4", "space_group": "Pm-3m", "property": "phonon spectrum", "method": {"name": "harmonic phonons by finite displacements in r²SCAN", "program": "The DFT code for the forces and phonopy 4.13 for the interpolation, with our own scripts for the force constants and sums", "known_error": "In our tests on crystals that r²SCAN makes metals without moments, the entropy at 298 K was typically 2% from the measured one and at worst 13% too low (13 crystals), the highest optical frequency at Γ, without any longitudinal shift, typically 4% and at worst 14% (14), and the zone's boundary wasn't tested."}, "notes": ["The force constants are from frozen waves at 5 distinct wavevectors, on a superlattice that is at least 12 Å across.", "The electrons are smeared by 0.15 eV, which weakens any anomaly that comes from the Fermi surface.", "The sums over the modes are given whether or not the crystal survives to each temperature, and leave out anharmonicity, thermal expansion and the electrons' part.", "The k-points can move a metal's low modes far: in our tests a denser mesh raised one by half in one metal, and made a large imaginary one real in another.", "An instability that the Fermi surface causes between the calculated wavevectors could be missed, as could a weak one to a uniform strain.", "The Debye temperature is that of a Debye spectrum with the same mean frequency, and can lie far from the usual one, which rests on the sound waves.", "The dispersion's lines are in the reciprocal axes of the conventional cell, and run from Γ up to the wave that doubles the primitive cell. A point with * is interpolated, which is least sure for the lowest branches, and can make a real mode imaginary.", "The values leave out spin–orbit coupling."], "structure": {"cell": {"a": 4.419}, "sites": [["Hf", "1a", 0, 0, 0], ["Ti", "3c", 0, 0.5, 0.5], ["C", "1b", 0.5, 0.5, 0.5], ["C", "3d", 0.5, 0, 0]], "relaxed_in": "r²SCAN", "starting_structure": "a calculated one from the Alexandria database"}, "values": {"has_imaginary_modes": false, "highest_frequency_cm-1": 831, "optical_frequencies_at_gamma_cm-1": [211, 211, 211, 268, 268, 268, 308, 308, 308, 423, 423, 423, 442, 442, 442, 532, 532, 532, 673, 673, 673], "frequencies_at_zone_boundary_cm-1": {"X": [134, 134, 199, 209, 209, 280, 284, 285, 285, 297, 297, 336, 437, 437, 446, 446, 537, 537, 589, 602, 620, 680, 680, 766], "M": [159, 172, 172, 195, 237, 255, 274, 274, 328, 328, 358, 377, 486, 486, 508, 530, 530, 533, 645, 651, 651, 682, 715, 800], "R": [171, 171, 171, 217, 217, 240, 240, 240, 404, 404, 404, 421, 505, 505, 505, 520, 520, 520, 688, 688, 688, 702, 702, 831]}, "dispersion_cm-1": {"(ζ, 0, 0)": {"ζ = 0": [0, 0, 0, 211, 211, 211, 268, 268, 268, 308, 308, 308, 423, 423, 423, 442, 442, 442, 532, 532, 532, 673, 673, 673], "ζ = 1/8*": [52, 52, 78, 213, 213, 220, 271, 271, 281, 307, 307, 308, 426, 426, 446, 446, 453, 467, 532, 532, 548, 674, 674, 686], "ζ = 1/4*": [95, 95, 142, 215, 215, 241, 277, 277, 304, 304, 306, 307, 431, 431, 450, 450, 518, 521, 533, 533, 582, 676, 676, 719], "ζ = 3/8*": [123, 123, 184, 212, 212, 263, 282, 282, 297, 300, 300, 328, 435, 435, 449, 449, 535, 535, 570, 577, 611, 679, 679, 752], "ζ = 1/2": [134, 134, 199, 209, 209, 280, 284, 285, 285, 297, 297, 336, 437, 437, 446, 446, 537, 537, 589, 602, 620, 680, 680, 766]}, "(ζ, ζ, 0)": {"ζ = 0": [0, 0, 0, 211, 211, 211, 268, 268, 268, 308, 308, 308, 423, 423, 423, 442, 442, 442, 532, 532, 532, 673, 673, 673], "ζ = 1/8*": [70, 72, 109, 215, 215, 226, 273, 273, 293, 304, 306, 312, 429, 435, 449, 460, 472, 478, 531, 548, 549, 674, 680, 693], "ζ = 1/4*": [123, 124, 174, 217, 225, 258, 270, 278, 300, 303, 325, 337, 445, 466, 468, 499, 520, 528, 564, 589, 598, 677, 695, 741], "ζ = 3/8*": [151, 157, 179, 206, 240, 248, 276, 288, 303, 320, 348, 368, 469, 481, 509, 518, 527, 531, 624, 633, 641, 680, 709, 784], "ζ = 1/2": [159, 172, 172, 195, 237, 255, 274, 274, 328, 328, 358, 377, 486, 486, 508, 530, 530, 533, 645, 651, 651, 682, 715, 800]}, "(ζ, ζ, ζ)": {"ζ = 0": [0, 0, 0, 211, 211, 211, 268, 268, 268, 308, 308, 308, 423, 423, 423, 442, 442, 442, 532, 532, 532, 673, 673, 673], "ζ = 1/8*": [84, 84, 130, 216, 216, 235, 265, 292, 292, 305, 305, 316, 437, 437, 454, 479, 479, 494, 545, 551, 551, 680, 680, 700], "ζ = 1/4": [141, 141, 184, 217, 217, 255, 275, 275, 297, 346, 346, 353, 472, 472, 479, 515, 515, 553, 612, 618, 618, 692, 692, 762], "ζ = 3/8*": [167, 167, 178, 217, 217, 244, 248, 248, 372, 387, 387, 399, 499, 503, 503, 519, 519, 536, 672, 672, 676, 700, 700, 814], "ζ = 1/2": [171, 171, 171, 217, 217, 240, 240, 240, 404, 404, 404, 421, 505, 505, 505, 520, 520, 520, 688, 688, 688, 702, 702, 831]}}, "density_of_states": {"bin_width_cm-1": 50, "percent_of_modes": [0, 1, 4, 8, 10, 13, 9, 5, 3, 10, 13, 3, 6, 9, 3, 3, 1]}, "mean_frequency_cm-1": 417, "mean_frequency_by_element_cm-1": {"Hf": 182, "Ti": 287, "C": 573}, "debye_temperature_of_the_mean_frequency_K": 800, "widest_gap_cm-1": 0, "zero_point_energy_meV_per_atom": 77.5, "vibrational_free_energy_meV_per_atom": {"50 K": 77, "100 K": 77, "200 K": 71, "298 K": 60, "600 K": -11, "1000 K": -158}, "vibrational_entropy_J_per_K_mol_atoms": {"50 K": 0.3, "100 K": 2.3, "200 K": 8.5, "298 K": 14.7, "600 K": 29.1, "1000 K": 41.1}, "isochoric_heat_capacity_J_per_K_mol_atoms": {"50 K": 1.1, "100 K": 5.3, "200 K": 13.1, "298 K": 17.7, "600 K": 22.7, "1000 K": 24.1}, "isochoric_specific_heat_at_298_K_J_per_g_K": 0.383, "mean_on_site_force_constant_N_per_m": {"Hf": 404, "Ti": 248, "C": 242}, "rms_displacement_along_one_axis_at_298_K_Å": {"Hf": 0.042, "Ti": 0.052, "C": 0.058}, "rms_displacement_along_one_axis_at_0_K_Å": {"Hf": 0.024, "Ti": 0.036, "C": 0.051}}, "ground_state": {"method": "r²SCAN", "program": "dft", "energy_above_hull_meV_per_atom": 54, "magnetic_order": "none"}, "notes_on_the_results": {"notes": ["The zone's boundary is listed only where a wave doubles the cell. The softest mode there has 86% of its kinetic energy on Hf and 11% on Ti, and moves the atoms mostly across the wavevector. Hf moves furthest.", "The spectrum has no gap wider than 6 cm⁻¹."]}, "run_times": {"this_property": ["r²SCAN single point (8 atoms, 1,024 k-points): 5 s on 4 vCPUs (AMD EPYC).", "r²SCAN single point, 13 runs: from 12 s (8 atoms, 1,024 k-points) to 2.5 min (32 atoms, 256 k-points) on 16 vCPUs, summing to 10 min.", "phonopy, phonon spectrum and thermal properties from given force constants (8 atoms): 2 s on 4 vCPUs (AMD EPYC).", "phonopy, phonon density of states from given force constants (8 atoms): 2 s on 4 vCPUs (AMD EPYC).", "phonopy, phonon dispersion from given force constants (8 atoms): 2 s on 4 vCPUs (AMD EPYC).", "Together these used 2.7 vCPU-hours."]}}